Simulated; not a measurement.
{"formula": "Ba6AsN", "space_group": "C2/m", "property": "plasma frequency and Fermi velocity", "method": {"name": "r²SCAN+rVV10", "program": "The DFT code and BoltzTraP2 26.3.1", "known_error": "In our tests on 28 metals, its plasma frequencies missed the measured ones by 13% in the median and were mostly too high, most of all in the magnets Fe and FeSn, at 1.7 and 2.6 times the measured."}, "notes": ["BoltzTraP2 interpolated the bands from 2423 irreducible k-points. The sums over the Fermi surface are at 300 K, without spin–orbit coupling, averaged over magnetic domains. The plasma frequency is Drude's, unscreened. All electrons are taken to have one mean free path λ, which isn't calculated. Correlations that make electrons heavier are left out.", "These are the figures of the magnetic order that is given, and can change much with that order."], "caution": "Some of these results are doubtful; see the notes after them.", "structure": {"cell": {"a": 7.913, "b": 13.418, "c": 7.207, "beta": 108.52}, "sites": [["Ba", "4i", 0.2399, 0, 0.6922], ["Ba", "8j", 0.1849, 0.3543, 0.7532], ["As", "2a", 0, 0, 0], ["N", "2d", 0, 0.5, 0.5]], "relaxed_in": "r²SCAN+rVV10", "starting_structure": "a calculated one from the Alexandria database"}, "values": {"plasma_frequency_eV": 0.66, "rms_fermi_velocity_1e5_m_per_s": 2.28, "resistivity_times_mean_free_path_1e-16_ohm_m2": 271, "lowest_plasma_frequency_eV": 0.43, "highest_plasma_frequency_eV": 0.77, "resistivity_times_mean_free_path_along_best_axis_1e-16_ohm_m2": 209, "resistivity_times_mean_free_path_along_worst_axis_1e-16_ohm_m2": 563, "spin_polarisation_of_current_percent": 97}, "ground_state": {"method": "r²SCAN+rVV10", "program": "dft", "energy_above_hull_meV_per_atom": 64, "magnetic_order": "ferrimagnetic", "kind_of_order_is_decided_in_this_method": false}, "notes_on_the_results": {"notes": ["The plasma frequency is 0.77 eV at 4° from the normal to the ab plane, 0.72 along b and 0.43 at 4° from a, with a root mean square of 0.66.", "The resistivity times λ is 209 × 10⁻¹⁶ Ω m² at 3° from the normal to the ab plane, 222 along b and 563 at 3° from a, with a harmonic mean of 271.", "The mean plasma frequency is 0.08 eV for the spin of the positive moments and 0.65 eV for the spin of the negative moments, which add in squares. In these sums the two spins have 0.01 and 0.14 states per eV and atom, with root-mean-square velocities of 1.28 and 2.32 × 10⁵ m/s. With one relaxation time, the current's spin polarisation is 97%, in favour of the spin of the negative moments.", "In this method it has few carriers, whose number rests on a slight overlap of the bands, so these figures are only rough.", "The remaining notes are on the crystal's structure and ground state.", "Each spin is spread over several atoms or lies between them. The spin density's absolute value adds up to 3.00 μB per formula unit, and the moments within atomic spheres, without their signs, to 0.16. The state that counts as parallel spins has a net moment of 1.95 μB per formula unit, though part of that state's own spin density is opposed, so that its absolute value adds up to 3.26. DFT often gives a metal weak moments that the real one lacks, so this one's may not be real.", "In its magnetic order, a distortion strains the crystal by up to 0.7% and shifts atoms by up to 0.04 Å, which is averaged out in the structure that is given.", "The ground state's bands, in r²SCAN+rVV10, touch or overlap only slightly, and that functional can close a real gap."]}, "run_times": {"this_property": ["r²SCAN+rVV10 single point with band energies, 8 runs (8 atoms, 270 k-points, spin-polarised): from 69 s (bands at 110 k-points) to 6.8 min (bands at 1,211 k-points) on 16 vCPUs (Intel Xeon), summing to 28 min.", "BoltzTraP2, band interpolation and Boltzmann transport, 4 runs (8 atoms, 10 bands): from 3 s (110 irreducible k-points) to 23 s (2,423 irreducible k-points) on 4 vCPUs, summing to 35 s.", "Together these used 7.4 vCPU-hours."]}}